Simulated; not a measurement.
{"formula": "MgHf", "space_group": "Pmmn", "property": "plasma frequency and Fermi velocity", "method": {"name": "r²SCAN", "program": "The DFT code and BoltzTraP2 26.3.1", "known_error": "In our tests on 28 metals, its plasma frequencies missed the measured ones by 13% in the median and were mostly too high, most of all in the magnets Fe and FeSn, at 1.7 and 2.6 times the measured."}, "notes": ["BoltzTraP2 interpolated the bands from 1340 irreducible k-points. The sums over the Fermi surface are at 300 K, without spin–orbit coupling. The plasma frequency is Drude's, unscreened. All electrons are taken to have one mean free path λ, which isn't calculated. Correlations that make electrons heavier are left out."], "caution": "The crystal's structure or ground state is in some doubt; see the notes after the results.", "values": {"plasma_frequency_eV": 2.53, "rms_fermi_velocity_1e5_m_per_s": 3.37, "resistivity_times_mean_free_path_1e-16_ohm_m2": 29.0, "lowest_plasma_frequency_eV": 1.68, "highest_plasma_frequency_eV": 3.13, "resistivity_times_mean_free_path_along_best_axis_1e-16_ohm_m2": 20.1, "resistivity_times_mean_free_path_along_worst_axis_1e-16_ohm_m2": 67.2}, "structure": {"origin_choice": 2, "cell": {"a": 3.114, "b": 5.139, "c": 11.165}, "sites": [["Mg", "2a", 0.25, 0.25, 0.0508], ["Mg", "2b", 0.25, 0.75, 0.2035], ["Hf", "2a", 0.25, 0.25, 0.5406], ["Hf", "2b", 0.25, 0.75, 0.6948]], "relaxed_in": "r²SCAN", "starting_structure": "a calculated one from the Open Quantum Materials Database"}, "ground_state": {"method": "r²SCAN", "program": "dft", "energy_above_hull_meV_per_atom": 42, "magnetic_order": "none"}, "notes_on_the_results": {"notes": ["The plasma frequency is 3.13 eV along a, 2.57 along b and 1.68 along c, with a root mean square of 2.53. On their own k-mesh, these sums have 0.48 states per eV and atom at the Fermi level.", "The resistivity times λ is 20.1 × 10⁻¹⁶ Ω m² along a, 25.7 along b and 67.2 along c, with a harmonic mean of 29.0.", "The remaining notes are on the crystal's structure and ground state.", "The crystal lies 42 meV per atom above another structure of this formula, one from Alexandria in space group P4/nmm."]}, "run_times": {"this_property": ["r²SCAN single point with band energies (8 atoms, 264 k-points, bands at 84 k-points): 19 s on 4 vCPUs (AMD EPYC).", "r²SCAN single point with band energies, 6 runs (8 atoms, 264 k-points): from 6 s (bands at 200 k-points) to 34 s (bands at 1,340 k-points) on 16 vCPUs, summing to 95 s.", "BoltzTraP2, band interpolation and Boltzmann transport, 4 runs (8 atoms): from 3 s (6 bands, 84 irreducible k-points) to 9 s (7 bands, 1,340 irreducible k-points) on 4 vCPUs (AMD EPYC), summing to 19 s.", "Together these used 28 vCPU-minutes."]}}